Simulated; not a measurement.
{"formula": "BaZrTe3", "space_group": "Pnma", "property": "relaxed structure and formation energy", "method": {"name": "r²SCAN+rVV10", "program": "dft", "known_error": "On compounds with a large volume per atom in our tests, it missed measured formation enthalpies by 0.06 eV per atom and volumes by 1.7% on average. Its competing phases and elements may have used any of our builds. Put on one zero, their energies agreed within 0.13 meV per atom in nine of ten, but about one magnetic run in fifty ended in another state."}, "notes": ["A learned potential took the relaxation's first steps, and DFT finished it. No distortion of lower symmetry was looked for, except any that an order of spins or orbitals brings, so the crystal may be unstable against one.", "The values with spin–orbit coupling rest on a further run, with no atom moved. All the others leave it out.", "The hull is built from a list of measured and predicted phases of these elements, in the same method. Most of those were relaxed by a learned potential and then loosely by DFT, which in a few left the potential's cell as it was.", "In our tests the cohesive energies of 22 transition metals missed by 0.4 eV per atom on average, and a compound carries its elements' errors in proportion.", "A label such as Te1 counts that element's sites, in the structure's order.", "The formation energy is relative to bcc Ba, ω-Zr (lower in r²SCAN+rVV10 than its usual form) and trigonal Te.", "Its band edges weren't searched for again with spin–orbit coupling, so its gap with that may be too wide. Its two gaps alone don't show whether spin–orbit coupling has inverted the bands."], "caution": "Some of these results are doubtful; see the notes after them.", "structure": {"cell": {"a": 9.717, "b": 4.301, "c": 16.042}, "sites": [["Ba", "4c", 0.0661, 0.25, 0.1742], ["Zr", "4c", 0.3377, 0.25, 0.9422], ["Te", "4c", 0.2121, 0.25, 0.7841], ["Te", "4c", 0.3368, 0.25, 0.5062], ["Te", "4c", 0.4719, 0.25, 0.1081]], "relaxed_in": "r²SCAN+rVV10", "before_relaxation": {"source": "a calculated one from the Alexandria database", "space_group": "Pnma", "cell": {"a": 9.815, "b": 4.322, "c": 16.217}, "sites": [["Ba", "4c", 0.063, 0.25, 0.1743], ["Zr", "4c", 0.3385, 0.25, 0.9427], ["Te", "4c", 0.2151, 0.25, 0.7844], ["Te", "4c", 0.337, 0.25, 0.5063], ["Te", "4c", 0.4723, 0.25, 0.1075]]}}, "values": {"formation_energy_eV_per_atom": -1.481, "energy_above_hull_meV_per_atom": 0, "cohesive_energy_eV_per_atom": 4.63, "band_gap_eV": 0.16, "gap_is_direct": false, "least_direct_gap_eV": 0.23, "density_g_per_cm3": 6.06, "volume_Å3_per_atom": 33.52, "magnetic_order": "none", "formation_energy_with_spin_orbit_eV_per_atom": -1.475, "band_gap_with_spin_orbit_eV": 0.1, "least_direct_gap_with_spin_orbit_eV": 0.18, "dimensions_of_bonding": 3, "is_polar": false, "nearest_neighbours_Å": {"Zr–Te": 2.81, "Ba–Te": 3.52}, "neighbours": {"Ba": "9 Te at 3.52 to 4.08 Å", "Zr": "6 Te at 2.81 to 2.96 Å [ZrTe₆ octahedron, angles 86 to 95°]", "Te1": "1 Zr at 2.81 Å and 4 Ba at 3.52 Å", "Te2": "2 Zr at 2.92 Å (95° apart) and 3 Ba (2 at 3.58 and 1 at 3.65 Å)", "Te3": "3 Zr (2 at 2.95 and 1 at 2.96 Å) and 2 Ba at 3.61 and 4.08 Å"}, "lowest_mixture_of_other_formulas": [{"formula": "ZrTe2", "space_group": "P-3m1", "share_of_atoms": 0.6, "formation_energy_eV_per_atom": -1.057, "structure_is_from": "the Materials Project"}, {"formula": "BaTe", "space_group": "Fm-3m", "share_of_atoms": 0.4, "formation_energy_eV_per_atom": -2.114, "structure_is_from": "the Materials Project"}], "energy_above_that_mixture_meV_per_atom": -2}, "notes_on_the_results": {"notes": ["With a gap as narrow as this crystal's, r²SCAN+rVV10 can put the wrong valley lowest, as it does in Ge.", "Through its 9 Te, Ba shares faces with 4 Ba and 1 Zr, edges with 2 Ba and 4 Zr, and corners with 4 Ba and 5 Zr. Through its 6 Te, Zr shares a face with 1 Ba, edges with 4 Ba and 4 Zr, and corners with 5 Ba.", "Another structure of this formula, one built by analogy with a form of BaZrS₃, in space group Pnma too but with its atoms arranged differently, lies 41 meV per atom above the crystal.", "The relaxed crystal is itself among the listed phases, one from Alexandria.", "No moments survive from a start with parallel spins.", "The band gap is indirect, from a point near k = (0.05, 0.06, 0.02) to a point near k = (0.21, 0, 0.06). At their nearest, the two edges' k-points lie 0.14 Å⁻¹ apart. The least direct gap lies at a point near k = (0.06, 0.06, 0.01). Here k is in the reciprocal axes of the conventional cell.", "In r²SCAN+rVV10, a gap as narrow as this crystal's is often half the real one, or less."]}, "run_times": {"relaxation_and_ground_state": ["The learned potential PET-MAD, first guess at the structure, which DFT may not use (20 atoms): 15 s on 4 vCPUs (Intel Xeon).", "r²SCAN+rVV10 single point, 6 runs (20 atoms): from 20 s (20 k-points) to 38 s (64 k-points) on 4 vCPUs, summing to 2.9 min.", "r²SCAN+rVV10 relaxation (20 atoms, 36 k-points, 6 steps): 24 s on 16 vCPUs (Intel Xeon).", "r²SCAN+rVV10 single point with band energies, 4 runs (20 atoms, 36 k-points): from 34 s (bands at 23 k-points) to 61 s (bands at 61 k-points) on 4 vCPUs, summing to 3.1 min.", "r²SCAN+rVV10+SOC single point with band energies (20 atoms, 20 k-points, bands at 13 k-points): 29 s on 16 vCPUs (AMD EPYC).", "Together these used 39 vCPU-minutes."]}}